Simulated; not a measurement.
{"formula": "Fe2RhPt", "space_group": "P4/mmm", "property": "Mössbauer parameters", "of": {"nucleus": "57Fe"}, "method": {"name": "r²SCAN", "program": "dft", "known_error": ""}, "notes": ["The parameters are for atoms at rest. Velocities are for the γ ray of 14.41 keV. The splitting has the sign of eQVzz, for the excited level's tabulated quadrupole moment Q of +160 mb (Stone, IAEA, INDC(NDS)-0833, 2021).", "The isomer shift is against α-iron, at room temperature, from the density at the nucleus by a straight line that is fitted to the measured shifts of 37 sites. A negative field opposes the moment. The field's orbital and dipolar parts are left out. It isn't given as a value for a metal that is under two thirds Fe or has a platinum metal, since in our tests it was 8 to 20 T too small in FeNi, FePt and FeRh, so a small one can even have the wrong sign.", "Spin–orbit coupling is left out, which can move the gradients at and beside Pt. In our tests it moved some heavy elements' by next to nothing, and Bi's in Bi₂Se₃ by over half.", "The gradients are those of the magnetic state, whose order, uneven filling of the orbitals or slight distortion can give a site a gradient or an asymmetry that the structure's symmetry forbids.", "The remaining notes are on the crystal's structure and ground state.", "r²SCAN puts the magnetic metals Cr, Fe and Co too low in energy beside many of their compounds, so one that has been made can seem unstable, most of all where that element is among its competing phases.", "r²SCAN can give a metal moments that are too large, or that the real one lacks, and can choose the wrong order."], "values": {"sites": {"Fe": {"isomer_shift_mm_per_s": 0.11, "quadrupole_splitting_mm_per_s": -0.11, "Vzz_1e21_V_per_m2": -0.63, "asymmetry": 0, "Vzz_axis": "along c", "contact_hyperfine_field_T": null, "spin_moment_in_atomic_sphere_μB": 3.33}}}, "structure": {"cell": {"a": 2.791, "c": 6.952}, "sites": [["Fe", "2g", 0, 0, 0.2411], ["Rh", "1c", 0.5, 0.5, 0], ["Pt", "1d", 0.5, 0.5, 0.5]], "relaxed_in": "r²SCAN", "starting_structure": "a calculated one from the Alexandria database"}, "ground_state": {"method": "r²SCAN", "program": "dft", "energy_above_hull_meV_per_atom": 31, "magnetic_order": "antiferromagnetic"}, "notes_on_the_results": {"notes": ["At Fe the calculation gives a contact hyperfine field of −0.7 T.", "By Löwdin's projections, Fe's d orbitals hold 6.45 electrons, and dxy + dx²−y² − (dxz + dyz)/2 − dz² is +0.02, with z along the axis of Vzz. These counts move charge from anions to cations, so they compare only between sites with like neighbours, and to about 0.03 electron. A positive imbalance makes Vzz more positive, but uneven p orbitals, which aren't counted, often outweigh it."]}, "run_times": {"this_property": ["r²SCAN single point with electric field gradients, 2 runs (8 atoms, spin-polarised): 20 s (1,728 k-points) and 40 s (3,600 k-points) on 16 vCPUs (Intel Xeon).", "r²SCAN single point (8 atoms, 810 k-points, spin-polarised): 48 s on 4 vCPUs (Intel Xeon).", "Together these used 19 vCPU-minutes."]}}